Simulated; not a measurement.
{"fragment": "CH3C(CH)CH3", "formula": "C4H7", "face": "Ru(10-11)", "about": "Part of a network of reactions for the thermal atomic layer deposition of Ru on itself. The slab was cut from the crystal at rev-vdW-DF2's lattice (a = 2.711, c = 4.276 Å), and is 6.5 Å thick, with its lowest 50% of atoms held. In rev-vdW-DF2 its surface energy is 10% above that of the lowest face that was tried, (0001). In rev-vdW-DF2's tests of this slab with Cl, CO and an adatom, a finer k-mesh than the energies' moved an energy of adsorption by up to 0.02 eV (1.0%), a wider cell (where the site was the same) by 0.008 eV (0.4%), and more held layers by 0.09 eV (4.8%), where the percentages are of those energies' mean size.", "method": "Plane-wave PAW DFT. rev-vdW-DF2 made the structures and vibrations, from starts that learned potentials proposed, and r²SCAN+rVV10, optB88-vdW and RPBE are single points on those structures. optB88-vdW is close kin to rev-vdW-DF2, so their agreement shows little, and RPBE has no dispersion, so it binds large fragments too weakly. A star marks what is adsorbed. Each fragment is alone in its cell on a clean face, where a film that grows is crowded and rough. Energies are electronic, with no zero-point energy unless they say so. The slab is Ru56, with its lowest 28 atoms held, in a cell of 0.93 nm² by 25 Å, with a dipole correction. Its k-mesh is 2×2 shifted for structures and 3×3 for energies, which are extrapolated from a Gaussian smearing of 0.2 eV. Each energy had a search for lower electronic states. rev-vdW-DF2's also tested for a magnet, and the other methods have spin only where it found one. Free molecules and solids were relaxed in rev-vdW-DF2 too, in cells and meshes of their own, and each method has one cutoff for them and the slab. Atoms count as bonded within 1.22 times the sum of their covalent radii plus 0.1 Å, and hollows of different stacking aren't told apart. Wavenumbers are with the slab held still, so by the reduced mass the stretch of a bond to one of its atoms is too low, by up to about half where that atom is much the lighter.", "search": "The learned potential PET-MAD relaxed 112 starts, which were made by docking it at random sites. It then tried 64 changes to the lowest. Another learned potential relaxed 144 more starts. DFT relaxed 5 of the proposed structures.", "known_errors": ["Against 9 binding energies of H, O and small molecules on Ru, Rh and Ir, derived from measurements, the mean absolute error was 0.33 eV (29% of the mean size) in rev-vdW-DF2, 0.49 (43%) in r²SCAN+rVV10, 0.33 (29%) in optB88-vdW and 0.29 (25%) in RPBE. In rev-vdW-DF2, all of them were too strong. RPBE's error is mostly that of NH₃ and two alkanes, which it binds too weakly or not at all. In rev-vdW-DF2, 7 differences between them of over 0.2 eV (0.61 on average) were 25% off, and 100% had the right sign. So rev-vdW-DF2 missed our pass mark (0.2 eV and 25%, with differences under 50% off and 85% right in sign). Trends between faces are barely tested. No measured case had a halogen, a precursor or a large ligand, or was on Mo or a compound.", "A random 75 early fragments were searched again, about three times as hard and from another seed. In rev-vdW-DF2 that found a state over 0.1 eV lower (3% of a mean formation energy) in 6 of them, by at most 0.8 eV. The larger ones among them had had about 50 to 65 starts on PET-MAD, where later ones have 112."], "formation_energy_eV": {"reaction": "4 CH4(g) → CH3C(CH)CH3* + 4.5 H2(g)", "rev-vdW-DF2": 1.98, "r²SCAN+rVV10": 2.14, "optB88-vdW": 2.07, "RPBE": 3.51, "range": "1.53 eV, 63% of their mean size (0.16 eV without RPBE)", "signs": "agree"}, "in_rev-vdW-DF2": {"bonded": "C to 3 Ru; H to 1 Ru; C to 1 Ru", "bonds_to_the_slab_Å": {"C1–Ru(s)": [2.04, 2.15, 2.21], "H2–Ru(s)": [1.89], "C3–Ru(s)": [2.25]}, "own_bonds_Å": {"C1–H2": 1.18, "C1–C3": 1.43, "C3–C4": 1.51, "C3–C8": 1.51}, "bader_charge_e": -0.41, "bader_charges_e": {"C1": -0.42, "C3": -0.06, "C4": 0.01, "C8": 0.02}, "work_function_eV": {"clean": 5.2, "with_it": 4.49}, "d_band_centre_of_the_bonded_atoms_when_clean_eV": -1.38, "largest_move_of_a_slab_atom_Å": 0.11, "wavenumbers_cm-1": "68 106 136 199 210 244 269 362 406 466 559 686 808 910 949 1007 1023 1135 1278 1307 1334 1352 1368 1411 1430 1437 2152 2738 2888 2900 2979 2991 3020", "poses_and_their_eV_above_it_on_the_structures_mesh": [["C to 3 Ru; H to 1 Ru; C to 1 Ru", 0.0], ["C to 3 Ru; H to 1 Ru; C to 1 Ru", 0.08], ["C to 2 Ru; C to 1 Ru; H to 1 Ru", 0.25], ["C to 4 Ru; C to 1 Ru", 0.33]], "structure_Å": "C1 0.00 0.00 1.38; H2 0.49 -0.99 1.80; C3 0.33 1.12 2.21; C4 -0.73 2.10 2.64; H5 -0.31 3.10 2.84; H6 -1.56 2.20 1.90; H7 -1.22 1.75 3.57; C8 1.47 1.00 3.20; H9 1.98 1.97 3.32; H10 2.22 0.27 2.88; H11 1.08 0.71 4.19; Ru(s) -1.22 -0.04 -0.25; Ru(s) 1.02 1.37 0.08; Ru(s) 1.00 -1.44 0.04"}, "run_times": ["a search for a fragment's poses with the learned potential PET-MAD (67 atoms): 268 s on 16 vCPUs (Intel Xeon).", "relaxations with a learned potential, and not DFT (67 atoms): 15 s on one shared H100.", "rev-vdW-DF2 relaxation of a slab, 6 runs (56 to 67 atoms): 27 to 143 s each on 16 vCPUs (AMD EPYC).", "rev-vdW-DF2 single point on a slab, with a search for lower electronic states, 3 runs (56 to 67 atoms): 19 to 685 s each on 16 vCPUs (AMD EPYC, Intel Xeon).", "r²SCAN+rVV10 single point on a slab, with a search for lower electronic states, 2 runs (56 to 67 atoms): 107 to 245 s each on 16 vCPUs (AMD EPYC, Intel Xeon).", "optB88-vdW single point on a slab, with a search for lower electronic states, 2 runs (56 to 67 atoms): 34 to 68 s each on 16 vCPUs (AMD EPYC, Intel Xeon).", "RPBE single point on a slab, with a search for lower electronic states, 2 runs (56 to 67 atoms): 26 to 29 s each on 16 vCPUs (AMD EPYC).", "rev-vdW-DF2 force constants of an adsorbate by finite differences in the DFT code, 2 runs (67 atoms): 631 to 1,157 s each on 16 vCPUs (AMD EPYC, Intel Xeon)."]}